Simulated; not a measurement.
{"material": "amorphous Ge₂₈Si₈Te₆₄", "family": "selector and phase-change alloys", "design": {"base": "Te", "second": "Ge", "second_percent": 28, "third": "Si", "third_percent": 8, "fourth": null, "fourth_percent": 0}, "nominal_atomic_percent": {"Ge": 28.0, "Si": 8.0, "Te": 64.0}, "method": "One cell of this glass, which learned potentials quenched from the melt and DFT then relaxed. One cell's values scatter about the glass's. The melts were cooled under a load, which was chosen to bring six trial glasses near their measured densities. So fast a quench leaves more disorder than a real glass has, and the composition may really crystallise or unmix. VASP then calculated the cells in r²SCAN+rVV10 at one k-point, without spin. A cell counts as relaxed if no force is over 0.15 eV/Å. A learned potential proposes how the ions follow a strain or a field, and directions in which it slides are pinned. That can leave one cell's modulus a fifth too high. The moduli are Voigt's averages, an upper bound. Neighbours are counted within 0.4 Å of the sum of their covalent radii but not across four-membered rings, and their means are over the atoms. The mean bond length averages each kind of bond's median. The formation energy is from the elements' crystals and molecules, whose runs had their own cutoff and k-meshes, with no correction. The electrons' responses are plain r²SCAN's. The spectrum is of independent electrons on a finer mesh, with the empty bands raised by HSE06's shift. Tauc's line is fitted where α is 100,000 to 400,000 per cm. The index is at 1550 nm, from that spectrum alone. The index leaves out the defects' absorption, below the Tauc gap or under 0.25 eV in r²SCAN. A nearly gapless cell's index can be a fifth from the others'.", "check_against_measurements": {"summary": "Against measurements on chalcogenide films and glasses, this method's mean error, and its root-mean-square error in a change, were: density 3% low and 4% (32 cases, and 1 with no value); Young's modulus 14% low and 20% (32 cases); index 7% high and 11% (18 cases); dielectric constant κ 4% high and 24% (8 cases, and 2 with no value); Tauc gap 22% low and 29% (27 cases). Over amorphous materials of all sorts, they were 1% high and 2% for 50 bond lengths, and 1% high and 13% for 53 coordination numbers. Between like materials the Tauc gap did no better than predicting no change. There were too few cases to judge dielectric constant κ. No formation energy or thermal conductivity was compared.", "properties": {"density": {"bar": "met", "least_change_taken_as_resolved": "10%"}, "Young's modulus": {"bar": "missed, with an error in a change of 20%, against a bar of 13% and 44% for predicting no change", "least_change_taken_as_resolved": "22%"}, "refractive index": {"bar": "missed, with an error in a change of 11%, against a bar of 3.5% and 22% for predicting no change", "least_change_taken_as_resolved": "13%"}, "mean bond length": {"bar": "missed, with an error in a change of 2.7% among films, against a bar of 2% and 22% for predicting no change", "least_change_taken_as_resolved": "4%"}, "mean coordination number": {"bar": "missed, with an error in a change of 13% (15% among films), against a bar of 10% and 69% for predicting no change", "least_change_taken_as_resolved": "17%"}}, "failed": {"Tauc gap, between like materials": "an error in a change of 29%, against a bar of 9% and 24% for predicting no change"}}, "atoms_in_the_cell": {"Ge": 28, "Si": 8, "Te": 64}, "density_g_per_cm3": 5.315, "youngs_modulus_gpa": 24.912, "mean_coordination": 2.8, "mean_bond_length_angstrom": 2.698, "formation_energy_ev_per_atom": 0.049, "bulk_modulus_gpa": 19.426, "shear_modulus_gpa": 9.684, "failures": [], "structure_from_the_learned_potential": {"cubic_cell_side_angstrom": 14.753, "positions_angstrom": {"Ge": [[2.358, 0.387, 3.094], [2.601, 7.723, 13.021], [13.923, 6.139, 12.041], [13.935, 2.049, 10.601], [5.466, 5.116, 5.394], [11.012, 9.924, 1.323], [2.042, 4.062, 4.102], [11.689, 3.376, 6.604], [10.94, 1.706, 13.85], [2.734, 11.448, 6.843], [10.443, 3.683, 4.441], [0.21, 1.283, 6.739], [3.105, 8.352, 4.426], [8.497, 1.726, 1.985], [8.836, 9.834, 5.851], [8.609, 8.389, 13.978], [11.302, 10.218, 8.518], [5.727, 10.613, 13.452], [12.0, 3.857, 2.509], [11.899, 0.915, 9.806], [14.519, 5.322, 8.069], [13.531, 9.203, 13.859], [4.104, 6.131, 1.806], [13.464, 1.754, 2.917], [13.932, 12.79, 1.927], [7.759, 8.297, 9.973], [8.05, 1.381, 9.291], [7.615, 1.652, 5.305]], "Si": [[3.958, 13.551, 13.575], [1.653, 10.772, 14.652], [5.897, 5.158, 13.697], [6.048, 5.836, 11.506], [11.239, 13.397, 0.465], [6.57, 12.717, 7.02], [2.274, 7.796, 6.585], [5.365, 2.117, 11.883]], "Te": [[4.573, 4.056, 10.451], [0.823, 10.304, 12.335], [13.384, 3.616, 12.59], [14.014, 3.448, 5.32], [9.372, 8.26, 3.7], [2.076, 14.233, 9.5], [13.458, 9.268, 9.538], [0.27, 14.611, 11.617], [1.877, 13.236, 0.284], [2.604, 10.917, 4.261], [4.559, 3.757, 3.021], [4.965, 8.053, 11.209], [3.702, 9.348, 0.321], [13.084, 0.371, 0.203], [14.232, 10.544, 5.423], [4.22, 13.601, 6.946], [7.029, 2.888, 13.641], [7.431, 12.312, 4.632], [14.523, 7.761, 6.243], [0.533, 12.499, 7.784], [9.11, 14.565, 14.605], [6.315, 14.739, 3.58], [8.811, 10.084, 11.872], [7.918, 4.18, 3.921], [6.132, 0.168, 10.506], [9.918, 2.009, 11.052], [3.338, 1.235, 13.09], [5.479, 2.596, 6.855], [8.517, 5.958, 11.127], [8.316, 10.174, 1.22], [14.694, 10.098, 1.649], [11.892, 4.916, 8.675], [2.671, 1.729, 5.544], [6.647, 6.615, 7.653], [5.571, 7.793, 3.801], [10.109, 3.771, 0.65], [6.914, 6.755, 0.552], [6.69, 10.983, 8.773], [1.088, 2.526, 1.831], [7.86, 3.648, 8.032], [10.945, 7.319, 14.515], [3.065, 9.358, 8.382], [5.896, 12.907, 0.204], [9.895, 12.062, 9.76], [11.94, 7.939, 11.633], [11.716, 0.809, 7.238], [10.282, 1.03, 3.944], [4.127, 11.947, 11.669], [12.786, 6.362, 2.775], [6.189, 9.04, 6.342], [1.695, 6.862, 2.836], [0.107, 13.917, 4.148], [11.627, 11.351, 6.194], [0.965, 6.523, 10.265], [11.318, 6.727, 5.094], [11.339, 12.464, 2.804], [8.462, 14.397, 7.313], [11.552, 11.396, 13.743], [9.74, 8.226, 7.882], [3.395, 5.11, 14.135], [0.087, 6.729, 14.394], [12.451, 13.24, 10.593], [2.935, 5.406, 6.821], [0.916, 2.956, 8.885]]}}, "structure_relaxed_by_dft": {"cubic_cell_side_angstrom": 14.823, "positions_angstrom": {"Ge": [[2.337, 0.476, 3.131], [2.549, 7.653, 13.085], [13.901, 6.141, 12.184], [14.175, 2.043, 10.691], [5.507, 5.166, 5.364], [11.004, 9.961, 1.345], [2.067, 4.107, 4.097], [11.73, 3.339, 6.666], [11.084, 1.689, 13.889], [2.786, 11.529, 6.8], [10.565, 3.76, 4.464], [0.169, 1.222, 6.8], [3.094, 8.4, 4.435], [8.584, 1.743, 1.934], [8.815, 9.888, 5.855], [8.509, 8.484, 14.1], [11.279, 10.329, 8.58], [5.734, 10.512, 13.36], [12.089, 3.868, 2.45], [12.08, 0.954, 9.956], [14.621, 5.372, 8.241], [13.535, 9.295, 13.871], [4.039, 6.204, 1.761], [13.532, 1.729, 2.974], [13.985, 12.908, 1.935], [7.595, 8.375, 9.946], [8.163, 1.468, 9.445], [7.658, 1.622, 5.175]], "Si": [[4.098, 13.507, 13.718], [1.647, 10.764, 14.71], [5.806, 5.17, 13.726], [5.955, 5.791, 11.525], [11.283, 13.415, 0.393], [6.649, 12.852, 6.958], [2.339, 7.8, 6.629], [5.416, 2.038, 12.021]], "Te": [[4.542, 3.897, 10.526], [0.739, 10.403, 12.391], [13.804, 3.557, 12.775], [14.027, 3.368, 5.351], [9.479, 8.314, 3.698], [2.266, 14.388, 9.428], [13.402, 9.267, 9.633], [0.495, 14.652, 11.578], [2.068, 13.171, 0.439], [2.56, 10.945, 4.226], [4.507, 3.824, 2.982], [4.759, 7.954, 11.19], [3.652, 9.249, 0.275], [13.25, 0.228, 0.113], [14.323, 10.549, 5.551], [4.291, 13.702, 6.729], [7.095, 2.967, 13.67], [7.644, 12.433, 4.61], [14.638, 7.653, 6.397], [0.629, 12.651, 7.803], [9.173, 14.695, 14.605], [6.401, 14.786, 3.454], [8.548, 10.132, 11.998], [8.029, 4.144, 3.939], [6.29, 0.114, 10.656], [10.117, 2.153, 11.23], [3.51, 1.142, 13.403], [5.725, 2.704, 6.875], [8.432, 6.052, 11.129], [8.285, 10.201, 1.323], [14.659, 10.242, 1.627], [12.0, 4.929, 8.72], [2.597, 1.763, 5.575], [6.494, 6.648, 7.727], [5.569, 7.813, 3.768], [10.176, 3.754, 0.597], [6.806, 6.773, 0.521], [6.74, 11.084, 8.679], [1.02, 2.632, 1.875], [7.853, 3.856, 8.261], [10.821, 7.396, 14.6], [3.074, 9.44, 8.393], [6.061, 12.707, 0.209], [9.977, 12.254, 9.843], [11.857, 7.945, 11.757], [11.739, 0.796, 7.393], [10.323, 1.066, 3.954], [4.138, 11.998, 11.709], [12.859, 6.413, 2.69], [6.183, 9.106, 6.291], [1.612, 6.893, 2.887], [0.154, 13.97, 4.187], [11.717, 11.321, 6.203], [0.879, 6.607, 10.389], [11.43, 6.755, 5.076], [11.401, 12.566, 2.769], [8.48, 14.61, 7.321], [11.466, 11.413, 13.748], [9.705, 8.325, 7.974], [3.282, 5.104, 14.185], [14.813, 6.781, 14.525], [12.573, 13.287, 10.644], [2.987, 5.386, 6.786], [1.001, 2.965, 8.867]]}}, "run_times": ["melt and quench on a learned NEP in LAMMPS, and an anneal on PET-MAD-S 1.6, 6 runs (100 atoms): 968 to 1,077 s each on 4 vCPUs (AMD EPYC).", "r²SCAN+rVV10 relaxation in VASP, 6 runs (100 atoms): 743 to 1,691 s each on 16 vCPUs (AMD EPYC).", "r²SCAN response to a field in VASP, 3 runs (100 atoms): 1,700 to 3,333 s each on 16 vCPUs (AMD EPYC, Intel Xeon).", "r²SCAN+rVV10 force constants in VASP, 3 runs (100 atoms): 490 to 1,037 s each on 16 vCPUs (AMD EPYC, Intel Xeon).", "r²SCAN+rVV10 elastic constants in VASP, 6 runs (100 atoms): 931 to 1,288 s each on 16 vCPUs (AMD EPYC, Intel Xeon).", "HSE06 levels in VASP, 4 runs (100 atoms): 154 to 281 s each on 16 vCPUs (AMD EPYC, Intel Xeon).", "r²SCAN optical spectrum in VASP, 4 runs (100 atoms): 545 to 1,308 s each on 16 vCPUs (AMD EPYC, Intel Xeon).", "r²SCAN response to a field in VASP, with no result: 4,428 s on 16 vCPUs (Intel Xeon)."]}